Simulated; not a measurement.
{"formula": "InAlTe3", "space_group": "Cc", "property": "phonon spectrum", "method": {"name": "harmonic phonons by finite displacements in r²SCAN+rVV10", "program": "The DFT code for the forces and phonopy 4.13 for the dynamical matrices, with our own scripts for the force constants, their interpolation and the sums", "known_error": "In our tests of r²SCAN on insulators without moments, the highest optical frequency at Γ, without any longitudinal shift, was typically 1.3% from the measured one (91 crystals) and the entropy at 298 K 1.2% (62), with nine in ten within about 6 and 4%, but one soft polar mode was 30% too low. Those tests had phonopy's usual interpolation, and not this one, which hasn't been tested against measurement. It's least sure for the softest sound waves, which it can make too stiff or too soft, and so for the displacements, above all in layers, chains or molecules."}, "notes": ["The force constants are from frozen waves at 6 distinct wavevectors, on a superlattice that is at least 14 Å across.", "The LO–TO splitting is from Born charges and ε∞ found by perturbation theory with r²SCAN.", "The optical frequencies at Γ are without the shift of the longitudinal modes.", "The sums over the modes are given whether or not the crystal survives to each temperature, and leave out anharmonicity and thermal expansion.", "An instability between the calculated wavevectors could be missed, as could a weak one to a uniform strain.", "The Debye temperature is that of a Debye spectrum with the same mean frequency, and can lie far from the usual one, which rests on the sound waves.", "Wavevectors q are in the reciprocal axes of the conventional cell. After ≡ comes the shortest equivalent one.", "The values leave out spin–orbit coupling.", "The remaining notes are on the crystal's structure and ground state.", "The gap in r²SCAN+rVV10 is typically 20 to 30% too narrow, by our tests.", "With spin–orbit coupling a gap in r²SCAN+rVV10 is usually too narrow, so it needn't be nearer the real one than the gap without."], "values": {"has_imaginary_modes": false, "highest_frequency_cm-1": 363, "optical_frequencies_at_gamma_cm-1": [38, 39, 48, 52, 60, 60, 70, 75, 81, 88, 90, 109, 128, 133, 136, 153, 155, 162, 162, 182, 184, 254, 274, 286, 295, 344, 348], "highest_longitudinal_frequency_at_gamma_cm-1": 362, "frequencies_at_zone_boundary_cm-1": {"q = (0, 0, 1/2)": [27, 27, 34, 34, 47, 47, 58, 58, 70, 70, 76, 76, 87, 87, 111, 111, 137, 137, 156, 156, 164, 164, 182, 182, 271, 271, 291, 291, 348, 348], "q = (1/2, 1/2, 0)": [29, 34, 40, 45, 49, 54, 56, 58, 60, 65, 72, 76, 83, 85, 112, 120, 129, 135, 156, 159, 162, 164, 183, 186, 253, 268, 290, 302, 345, 362], "q = (1, 0, 0) ≡ (0, 1, 0)": [30, 34, 38, 42, 43, 50, 50, 52, 64, 65, 72, 72, 83, 87, 111, 124, 131, 140, 153, 155, 164, 167, 184, 187, 255, 271, 291, 307, 342, 363], "q = (1/2, 1/2, 1/2)": [35, 38, 42, 44, 45, 48, 52, 58, 60, 65, 68, 71, 83, 89, 116, 121, 134, 136, 153, 156, 161, 164, 184, 188, 265, 268, 296, 305, 348, 352], "q = (1, 0, 1/2) ≡ (0, 1, 1/2)": [41, 41, 44, 44, 50, 50, 53, 53, 67, 67, 69, 69, 85, 85, 119, 119, 128, 128, 159, 159, 163, 163, 183, 183, 264, 264, 299, 299, 349, 349]}, "dispersion_cm-1": {"(ζ, 0, 0)": {"ζ = 0": [0, 0, 0, 38, 39, 48, 52, 60, 62, 70, 75, 81, 88, 90, 110, 128, 133, 136, 155, 160, 162, 163, 182, 187, 254, 274, 287, 295, 344, 362], "ζ = 1/2*": [27, 32, 41, 43, 49, 52, 56, 58, 62, 62, 74, 74, 83, 87, 114, 119, 129, 135, 157, 158, 163, 164, 183, 185, 253, 269, 291, 300, 345, 362], "ζ = 1": [30, 34, 38, 42, 43, 50, 50, 52, 64, 65, 72, 72, 83, 87, 111, 124, 131, 140, 153, 155, 164, 167, 184, 187, 255, 271, 291, 307, 342, 363]}, "(0, ζ, 0)": {"ζ = 0": [0, 0, 0, 38, 39, 49, 52, 60, 60, 72, 75, 82, 88, 90, 109, 129, 133, 136, 153, 156, 162, 165, 184, 187, 254, 275, 286, 310, 344, 348], "ζ = 1/2*": [19, 28, 33, 40, 45, 47, 50, 54, 62, 67, 72, 78, 86, 88, 111, 127, 130, 139, 153, 156, 163, 165, 184, 187, 254, 273, 289, 308, 342, 357], "ζ = 1": [30, 34, 38, 42, 43, 50, 50, 52, 64, 65, 72, 72, 83, 87, 111, 124, 131, 140, 153, 155, 164, 167, 184, 187, 255, 271, 291, 307, 342, 363]}, "(0, 0, ζ)": {"ζ = 0": [0, 0, 0, 38, 40, 48, 56, 60, 60, 70, 75, 81, 88, 90, 110, 128, 133, 136, 154, 155, 163, 167, 182, 185, 267, 274, 287, 295, 344, 351], "ζ = 1/4*": [15, 20, 35, 38, 41, 46, 53, 61, 62, 71, 75, 80, 85, 89, 109, 124, 135, 135, 155, 155, 163, 166, 182, 184, 268, 273, 289, 294, 345, 351], "ζ = 1/2": [27, 27, 34, 34, 47, 47, 58, 58, 70, 70, 76, 76, 87, 87, 111, 111, 137, 137, 156, 156, 164, 164, 182, 182, 271, 271, 291, 291, 348, 348]}}, "density_of_states": {"bin_width_cm-1": 20, "percent_of_modes": [0, 8, 19, 13, 6, 4, 9, 7, 7, 7, 0, 0, 2, 5, 4, 2, 0, 6, 1]}, "mean_frequency_cm-1": 138, "mean_frequency_by_element_cm-1": {"In": 114, "Al": 276, "Te": 99}, "debye_temperature_of_the_mean_frequency_K": 264, "widest_gap_cm-1": 64, "branch_groups": [{"branches": 14, "range_cm-1": [0, 92], "kinetic_energy_percent": {"Te": 76, "In": 20}}, {"branches": 4, "range_cm-1": [108, 140], "kinetic_energy_percent": {"Te": 95}}, {"branches": 4, "range_cm-1": [153, 168], "kinetic_energy_percent": {"Te": 52, "In": 48}}, {"branches": 2, "range_cm-1": [182, 189], "kinetic_energy_percent": {"In": 56, "Te": 44}}, {"branches": 2, "range_cm-1": [253, 275], "kinetic_energy_percent": {"Al": 86, "Te": 13}}, {"branches": 2, "range_cm-1": [286, 310], "kinetic_energy_percent": {"Al": 89}}, {"branches": 2, "range_cm-1": [342, 363], "kinetic_energy_percent": {"Al": 89, "Te": 11}}], "zero_point_energy_meV_per_atom": 25.6, "vibrational_free_energy_meV_per_atom": {"50 K": 24, "100 K": 17, "200 K": -11, "298 K": -49, "600 K": -210, "1000 K": -484}, "vibrational_entropy_J_per_K_mol_atoms": {"50 K": 8.5, "100 K": 18.8, "200 K": 32.9, "298 K": 42.2, "600 K": 59.1, "1000 K": 71.7}, "isochoric_heat_capacity_J_per_K_mol_atoms": {"50 K": 11.6, "100 K": 17.9, "200 K": 22.4, "298 K": 23.7, "600 K": 24.6, "1000 K": 24.8}, "isochoric_specific_heat_at_298_K_J_per_g_K": 0.226, "mean_on_site_force_constant_N_per_m": {"In": 114, "Al": 133, "Te": 102}, "rms_displacement_along_one_axis_at_298_K_Å": {"In": 0.129, "Al": 0.123, "Te": 0.126}, "rms_displacement_along_one_axis_at_0_K_Å": {"In": 0.044, "Al": 0.056, "Te": 0.043}, "rms_displacement_by_axis_at_298_K_Å": {"In": {"a": 0.13, "b": 0.132, "c": 0.127}, "Al": {"a": 0.125, "b": 0.121, "c": 0.119}, "Te": {"a": 0.125, "b": 0.123, "c": 0.131}}}, "structure": {"cell": {"a": 7.405, "b": 13.027, "c": 7.349, "beta": 106.73}, "sites": [["In", "4a", 0, 0.2481, 0], ["Al", "4a", 0.0296, 0.4167, 0.5079], ["Te", "4a", 0.3629, 0.0712, 0.6335], ["Te", "4a", 0.3873, 0.4259, 0.6466], ["Te", "4a", 0.4001, 0.2603, 0.0996]], "relaxed_in": "r²SCAN+rVV10", "starting_structure": "a calculated one, made by putting other elements into a structure from the Materials Project or the Crystallography Open Database and relaxing it with the learned potential PET-OMat"}, "ground_state": {"method": "r²SCAN+rVV10", "program": "dft", "energy_above_hull_meV_per_atom": 0, "magnetic_order": "none"}, "notes_on_the_results": {"notes": ["For the interpolation, each force constant, apart from the dipoles' part, which is summed by Ewald's method, is shared among its pair's periodic images, with weights that fall as the seventh power of their distance, and the shares are then adjusted to meet Born and Huang's conditions of rotational invariance and zero stress. That leaves the modes at the superlattice's own wavevectors as they were calculated.", "The zone's boundary is listed only where a wave doubles the cell. The softest mode there has 73% of its kinetic energy on Te and 22% on In, and moves the atoms mostly along a.", "The dispersion's lines are in the reciprocal axes of the conventional cell, and run from Γ up to the wave that doubles the primitive cell. A point with * is interpolated, which is least sure for the lowest branches, and can make a real mode imaginary, or an imaginary one real. At ζ = 0 the longitudinal modes have their shift for that direction."]}, "run_times": {"this_property": ["r²SCAN+rVV10 single point (10 atoms, 96 k-points): 34 s on 4 vCPUs (AMD EPYC).", "r²SCAN+rVV10 single point, 137 runs: from 11 s (10 atoms, 96 k-points) to 45 s (20 atoms, 48 k-points) on 16 vCPUs (AMD EPYC), summing to 56 min.", "r²SCAN DFPT permittivity and Born charges with their ground state (10 atoms, 45 k-points, 5×5×5 k-mesh for the density and further k-points of its own for the field's response): 5.2 min on 4 vCPUs (Intel Xeon 6975P-C).", "phonopy, phonon spectrum and thermal properties from given force constants (10 atoms): 5 s on 4 vCPUs (AMD EPYC).", "phonopy, phonon spectrum and thermal properties from given force constants (10 atoms): 11 s on 1 vCPU (Intel Xeon).", "phonopy, phonon density of states from given force constants (10 atoms): 4 s on 1 vCPU (Intel Xeon).", "phonopy, phonon dispersion from given force constants (10 atoms): 1 s on 1 vCPU (Intel Xeon).", "Together these used 15 vCPU-hours."]}}